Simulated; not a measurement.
{"material": "amorphous Ba₀.₆Ga₀.₄O₁.₂ on 4H-SiC", "family": "amorphous insulators on GaN and silicon carbide", "design": {"channel": "4H-SiC", "host": "Ba", "guest": "Ga", "share": 0.4, "nitrogen": 0}, "what": "one cell of amorphous Ba₀.₆Ga₀.₄O₁.₂", "formula": "Ba27Ga18O54", "method": "Quenched from the melt with the learned potential PET-MAD, which also gave the vibrations, and relaxed with its cell in r²SCAN (our DFT code). The gap with vibrations is from one snapshot, so its difference from the gap at rest is noisy. A gap is at Γ. It passes over one filled level for every 20 anions, and up to as many empty ones that are spread over fewer than ten atoms. The optical permittivity is from r²SCAN in VASP.", "check_against_measurements": {"summary": "Barriers for holes were compared with 18 photoemission values from three groups, mostly of simple oxides on GaN. A change of insulator within one group's values was 0.63 eV off, against 1.03 eV for predicting no change, but among the metal oxides alone it was hardly better than predicting no change. Barriers for electrons failed the same check (1.6 eV off, no better than no change), and oxynitrides, the interface's own dipole and the other properties are unchecked.", "properties": {"barrier for holes": {"bar": "missed, with an error in a change of 0.63 eV, where 0.5 was allowed and predicting no change gives 1.03", "least_change_taken_as_resolved": "0.65 eV"}}, "failed": {"barrier for electrons": "an error in a change of 1.63 eV, against a bar of 0.50 and 1.60 for predicting no change"}}, "known_limit": "Against 12 measured cases on GaN and SiC, ten of this method's conduction edges were within about 0.8 eV, as often high as low. MgO's was about 3 eV too low, and that of an oxide of Al and Ti 1.5 eV too high. So a change in the barrier for electrons between insulators was no better than predicting none.", "caveats": ["By our own rule, a cell is partly crystallised if its cations' strongest Bragg peak is over half a perfect crystal's. Glassy ones have 0.15 to 0.4 of it, and some lie between.", "The hybrid's gaps of these glasses can miss those of real films by about 2 eV either way. Silica's is 9.9 eV against a measured 8.9 (Afanas'ev and Stesmans, 2000), and MgO's barriers on GaN are 2.3 eV for holes and 0.1 for electrons, against a measured 1.2 and 2.8 (Supardan and colleagues, 2019)."], "quench_ps": 14.1, "partly_crystallised": false, "density_g_cm3": 5.149, "optical_permittivity_zz": 3.335, "gap_ev": {"r2scan": 2.963, "hse06": 3.944, "dielectric_dependent_pbe0": 5.111, "dielectric_dependent_pbe0_with_vibrations": 4.887}, "cations": {"Ba": {"anions_around": 5.852, "median_bond_angstrom": 2.743}, "Ga": {"anions_around": 4.0, "median_bond_angstrom": 1.859}}, "largest_force_left_ev_angstrom": 0.023, "structure_from_learned_potential": {"lattice_angstrom": [[12.374, 0.0, 0.0], [0.0, 12.374, 0.0], [0.0, 0.0, 12.374]], "sites_fractional": [["Ba", 0.8554, 0.4401, 0.4504], ["Ba", 0.5675, 0.8476, 0.7247], ["Ba", 0.094, 0.562, 0.9701], ["Ga", 0.0869, 0.8214, 0.699], ["Ba", 0.2314, 0.8033, 0.2782], ["O", 0.1301, 0.2429, 0.3906], ["O", 0.6922, 0.6202, 0.0136], ["Ba", 0.7918, 0.4086, 0.0845], ["O", 0.0704, 0.458, 0.1664], ["O", 0.7574, 0.2439, 0.4139], ["O", 0.7596, 0.1867, 0.1536], ["O", 0.0938, 0.6847, 0.7765], ["O", 0.2801, 0.6956, 0.4445], ["Ba", 0.6745, 0.4626, 0.7905], ["O", 0.5898, 0.6425, 0.6907], ["O", 0.2831, 0.5501, 0.6963], ["O", 0.9876, 0.6011, 0.3716], ["O", 0.8529, 0.5899, 0.1871], ["Ga", 0.2459, 0.6757, 0.761], ["O", 0.9993, 0.1056, 0.1775], ["Ga", 0.8834, 0.1368, 0.0907], ["O", 0.4443, 0.6485, 0.2022], ["Ba", 0.9108, 0.9056, 0.883], ["O", 0.6391, 0.3603, 0.9608], ["Ba", 0.8946, 0.6324, 0.7716], ["O", 0.4257, 0.8852, 0.2976], ["Ba", 0.2858, 0.8909, 0.9677], ["Ba", 0.4965, 0.3013, 0.0882], ["O", 0.624, 0.5455, 0.4639], ["O", 0.4387, 0.8553, 0.5647], ["Ga", 0.2634, 0.3001, 0.3662], ["O", 0.0894, 0.9442, 0.7753], ["O", 0.4313, 0.2119, 0.8063], ["Ga", 0.5243, 0.2319, 0.6873], ["O", 0.9271, 0.2624, 0.0211], ["Ga", 0.4591, 0.0886, 0.8808], ["Ba", 0.373, 0.0781, 0.2856], ["Ga", 0.9627, 0.3267, 0.8858], ["O", 0.0854, 0.6798, 0.1534], ["O", 0.9069, 0.2254, 0.7921], ["Ba", 0.0881, 0.1469, 0.7631], ["O", 0.0326, 0.8822, 0.2452], ["O", 0.5851, 0.112, 0.2928], ["Ga", 0.693, 0.2166, 0.2808], ["Ba", 0.5914, 0.9271, 0.4282], ["Ba", 0.2883, 0.5125, 0.2059], ["Ba", 0.5627, 0.315, 0.451], ["O", 0.6361, 0.7962, 0.2633], ["Ba", 0.3029, 0.3891, 0.8291], ["O", 0.4794, 0.8354, 0.0631], ["O", 0.7287, 0.7665, 0.5341], ["Ba", 0.124, 0.2689, 0.1176], ["O", 0.9348, 0.7034, 0.9785], ["O", 0.8253, 0.0378, 0.9994], ["O", 0.8489, 0.9555, 0.4768], ["O", 0.9621, 0.7894, 0.6234], ["O", 0.7703, 0.9255, 0.714], ["Ba", 0.1208, 0.5803, 0.5339], ["Ba", 0.6327, 0.5808, 0.2628], ["Ga", 0.0866, 0.2748, 0.5339], ["O", 0.6295, 0.357, 0.2501], ["O", 0.3082, 0.7047, 0.8887], ["O", 0.3593, 0.2193, 0.456], ["O", 0.0676, 0.8982, 0.028], ["O", 0.8437, 0.815, 0.1306], ["Ba", 0.858, 0.7814, 0.3412], ["Ga", 0.0012, 0.5732, 0.2282], ["Ba", 0.7218, 0.1878, 0.89], ["Ga", 0.3245, 0.3264, 0.5619], ["O", 0.2262, 0.0187, 0.1552], ["O", 0.5362, 0.1045, 0.9984], ["O", 0.4478, 0.3588, 0.6362], ["Ga", 0.4945, 0.7921, 0.2054], ["O", 0.53, 0.1144, 0.5981], ["O", 0.0227, 0.4033, 0.5464], ["O", 0.9035, 0.462, 0.8896], ["O", 0.7992, 0.541, 0.6212], ["O", 0.0126, 0.153, 0.5733], ["Ba", 0.6591, 0.9701, 0.1191], ["Ba", 0.4806, 0.633, 0.987], ["Ba", 0.8038, 0.1423, 0.5977], ["Ga", 0.8324, 0.865, 0.5933], ["O", 0.3117, 0.303, 0.229], ["O", 0.2102, 0.2682, 0.6333], ["O", 0.1133, 0.3314, 0.8986], ["O", 0.3527, 0.4593, 0.0221], ["O", 0.2909, 0.4267, 0.4515], ["O", 0.2284, 0.7888, 0.6523], ["Ba", 0.4293, 0.5883, 0.551], ["Ba", 0.0388, 0.0377, 0.4061], ["O", 0.2319, 0.9398, 0.4569], ["Ba", 0.337, 0.0505, 0.6151], ["Ga", 0.687, 0.6266, 0.5751], ["Ga", 0.9947, 0.7934, 0.1086], ["Ga", 0.0839, 0.9876, 0.1477], ["Ga", 0.3004, 0.8221, 0.5191], ["Ga", 0.8124, 0.6805, 0.0666], ["O", 0.4061, 0.9736, 0.8156], ["O", 0.6621, 0.2773, 0.7031]]}, "structure_after_r2scan": {"lattice_angstrom": [[11.955, 0.2, -0.446], [0.2, 12.459, -0.101], [-0.446, -0.101, 12.638]], "sites_fractional": [["Ba", 0.8578, 0.4279, 0.4537], ["Ba", 0.5645, 0.8054, 0.7637], ["Ba", 0.0925, 0.5403, 0.9709], ["Ga", 0.0862, 0.8103, 0.7103], ["Ba", 0.2409, 0.8046, 0.2908], ["O", 0.1219, 0.2416, 0.3962], ["O", 0.6925, 0.671, 0.947], ["Ba", 0.7998, 0.4126, 0.082], ["O", 0.0482, 0.4527, 0.1574], ["O", 0.7686, 0.236, 0.4111], ["O", 0.7582, 0.2048, 0.147], ["O", 0.1154, 0.6891, 0.8044], ["O", 0.2759, 0.6955, 0.4535], ["Ba", 0.6777, 0.4651, 0.7859], ["O", 0.6002, 0.6339, 0.6774], ["O", 0.2904, 0.5439, 0.7082], ["O", 0.9657, 0.5884, 0.3612], ["O", 0.8349, 0.6037, 0.1638], ["Ga", 0.266, 0.6749, 0.7681], ["O", 0.9951, 0.1056, 0.1759], ["Ga", 0.8757, 0.1387, 0.0842], ["O", 0.4453, 0.6587, 0.2117], ["Ba", 0.9002, 0.9101, 0.89], ["O", 0.616, 0.3909, 0.9684], ["Ba", 0.8908, 0.6409, 0.7765], ["O", 0.4321, 0.8934, 0.3069], ["Ba", 0.2821, 0.894, 0.9653], ["Ba", 0.4971, 0.3097, 0.1017], ["O", 0.6171, 0.5257, 0.4662], ["O", 0.4395, 0.852, 0.585], ["Ga", 0.2512, 0.3034, 0.3658], ["O", 0.068, 0.9345, 0.779], ["O", 0.4694, 0.2168, 0.7972], ["Ga", 0.5421, 0.2315, 0.673], ["O", 0.9211, 0.2558, 0.0115], ["Ga", 0.4345, 0.1092, 0.8814], ["Ba", 0.3789, 0.0872, 0.2789], ["Ga", 0.9581, 0.3108, 0.8778], ["O", 0.0855, 0.674, 0.1709], ["O", 0.9076, 0.1982, 0.7942], ["Ba", 0.1069, 0.13, 0.7664], ["O", 0.0427, 0.8892, 0.2445], ["O", 0.5743, 0.1531, 0.2692], ["Ga", 0.7035, 0.2329, 0.2748], ["Ba", 0.5938, 0.9095, 0.4567], ["Ba", 0.2783, 0.5227, 0.2132], ["Ba", 0.5609, 0.3139, 0.4382], ["O", 0.647, 0.8049, 0.2676], ["Ba", 0.3067, 0.3824, 0.8257], ["O", 0.476, 0.8442, 0.074], ["O", 0.7376, 0.7382, 0.5056], ["Ba", 0.1268, 0.2613, 0.1074], ["O", 0.9434, 0.7025, 0.9811], ["O", 0.7994, 0.0446, 0.9966], ["O", 0.8394, 0.9409, 0.4925], ["O", 0.9746, 0.7588, 0.6158], ["O", 0.7749, 0.8501, 0.7182], ["Ba", 0.1095, 0.5868, 0.5348], ["Ba", 0.643, 0.5881, 0.2852], ["Ga", 0.0928, 0.271, 0.5408], ["O", 0.6473, 0.3782, 0.2515], ["O", 0.3745, 0.7297, 0.858], ["O", 0.3587, 0.2196, 0.4521], ["O", 0.0742, 0.8919, 0.0349], ["O", 0.8446, 0.8247, 0.1184], ["Ba", 0.8606, 0.787, 0.3291], ["Ga", 0.9868, 0.5713, 0.2209], ["Ba", 0.7028, 0.2047, 0.8951], ["Ga", 0.3283, 0.3249, 0.5588], ["O", 0.2259, 0.0426, 0.1386], ["O", 0.516, 0.1152, 0.002], ["O", 0.4619, 0.3591, 0.6263], ["Ga", 0.4979, 0.8006, 0.2125], ["O", 0.5482, 0.113, 0.5867], ["O", 0.0353, 0.4031, 0.5563], ["O", 0.8923, 0.4471, 0.8827], ["O", 0.8122, 0.5317, 0.6242], ["O", 0.0226, 0.1505, 0.5754], ["Ba", 0.6502, 0.9798, 0.1222], ["Ba", 0.486, 0.6267, 0.0026], ["Ba", 0.8104, 0.1383, 0.6027], ["Ga", 0.8354, 0.8323, 0.5892], ["O", 0.3045, 0.3137, 0.2363], ["O", 0.2277, 0.262, 0.6369], ["O", 0.1149, 0.3183, 0.8969], ["O", 0.319, 0.4788, 0.0244], ["O", 0.2827, 0.4263, 0.4543], ["O", 0.2258, 0.7786, 0.6576], ["Ba", 0.4257, 0.5767, 0.5571], ["Ba", 0.0283, 0.0417, 0.4048], ["O", 0.2237, 0.9356, 0.4679], ["Ba", 0.3449, 0.0558, 0.603], ["Ga", 0.694, 0.6126, 0.5673], ["Ga", 0.0006, 0.7895, 0.1077], ["Ga", 0.0878, 0.9896, 0.1482], ["Ga", 0.2952, 0.8186, 0.5357], ["Ga", 0.8058, 0.6962, 0.0451], ["O", 0.3256, 0.0327, 0.8236], ["O", 0.6816, 0.2782, 0.7005]]}, "run_times": ["r²SCAN and HSE06 on the channel's crystal in our DFT code (8 atoms): 8 s on 16 vCPUs (Intel Xeon).", "melt, quench and vibrations of the glass with PET-MAD, 6 runs (99 atoms): 1,330 to 1,946 s each on 4 vCPUs (AMD EPYC).", "r²SCAN relaxation of the glass in our DFT code, 6 runs (99 atoms): 360 to 731 s each on 16 vCPUs (Intel Xeon).", "levels of the glass in our DFT code, once with HSE06 and twice with dielectric-dependent PBE0, 6 runs (99 atoms): 467 to 1,939 s each on 16 vCPUs (Intel Xeon).", "melt and quench of the insulator on the channel with PET-MAD, 10 runs (279 atoms): 958 to 2,612 s each on 16 vCPUs (AMD EPYC).", "r²SCAN relaxation of the stack in our DFT code, 10 runs (375 atoms): 363 to 871 s each on 16 vCPUs (Intel Xeon)."]}